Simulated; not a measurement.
{"formula": "YNb2B6", "space_group": "P6/mmm", "property": "relaxed structure and formation energy", "method": {"name": "r²SCAN", "program": "dft", "known_error": "On alloys and other crystals with few anions or none in our tests, it missed measured formation enthalpies by 0.05 eV per atom and volumes by 1.5% on average. Its competing phases and elements may have used any of our builds. Put on one zero, their energies agreed within 0.13 meV per atom in nine of ten, but about one magnetic run in fifty ended in another state."}, "notes": ["A learned potential took the relaxation's first steps, and DFT finished it. No distortion of lower symmetry was looked for, except any that an order of spins or orbitals brings, so the crystal may be unstable against one.", "The hull is built from a list of measured and predicted phases of these elements, in the same method. Most of those were relaxed by a learned potential and then loosely by DFT, which in a few left the potential's cell as it was.", "In our tests the cohesive energies of 22 transition metals missed by 0.4 eV per atom on average, and a compound carries its elements' errors in proportion.", "The states at the Fermi level are averaged over about 0.1 eV.", "The formation energy is relative to hcp Y (ferromagnetic in r²SCAN, unlike the real metal; the moments lower that metal by about 40 meV per Y atom), bcc Nb and α-rhombohedral B.", "Our list of phases has no other structure of this formula, so none was compared."], "structure": {"cell": {"a": 5.453, "c": 3.497}, "sites": [["Y", "1a", 0, 0, 0], ["Nb", "2c", "1/3", "2/3", 0], ["B", "6k", 0.3392, 0, 0.5]], "relaxed_in": "r²SCAN", "before_relaxation": {"source": "a calculated one from the Alexandria database", "space_group": "P6/mmm", "cell": {"a": 5.475, "c": 3.5}, "sites": [["Y", "1a", 0, 0, 0], ["Nb", "2c", "1/3", "2/3", 0], ["B", "6k", 0.3391, 0, 0.5]]}}, "values": {"formation_energy_eV_per_atom": -0.734, "energy_above_hull_meV_per_atom": 47, "cohesive_energy_eV_per_atom": 6.75, "band_gap_eV": 0.0, "states_at_fermi_level_per_eV_per_atom": 0.23, "unenhanced_sommerfeld_coefficient_mJ_per_K2_per_mol_of_atoms": 0.55, "density_g_per_cm3": 6.26, "volume_Å3_per_atom": 10.01, "magnetic_order": "none", "dimensions_of_bonding": 3, "is_polar": false, "nearest_neighbours_Å": {"B–B": 1.75, "Nb–B": 2.51, "Y–B": 2.55}, "neighbours": {"Y": "12 B at 2.55 Å, 6 Nb at 3.15 Å and 2 Y at 3.50 Å", "Nb": "12 B at 2.51 Å, 3 Y at 3.15 Å and 5 Nb (3 at 3.15 and 2 at 3.50 Å)", "B": "3 B (1 at 1.75 and 2 at 1.85 Å), 4 Nb at 2.51 Å and 2 Y at 2.55 Å"}, "lowest_mixture_of_other_formulas": [{"formula": "YNbB4", "space_group": "P6/mmm", "share_of_atoms": 0.667, "formation_energy_eV_per_atom": -0.794, "structure_is_from": "OQMD"}, {"formula": "Nb5B12", "space_group": "R-3m", "share_of_atoms": 0.21, "formation_energy_eV_per_atom": -0.719, "structure_is_from": "our own calculations"}, {"formula": "Nb2B3", "space_group": "Cmcm", "share_of_atoms": 0.123, "formation_energy_eV_per_atom": -0.819, "structure_is_from": "the Materials Project"}], "energy_above_that_mixture_meV_per_atom": 47}, "notes_on_the_results": {"notes": ["No lower state came from starting with parallel spins."]}, "run_times": {"relaxation_and_ground_state": ["The learned potential PET-MAD, first guess at the structure, which DFT may not use (9 atoms): 13 s on 4 vCPUs (Intel Xeon).", "r²SCAN single point, 5 runs (9 atoms): from 6 s (175 k-points, spin-polarised) to 9 s (1,134 k-points) on 4 vCPUs (AMD EPYC), summing to 36 s.", "r²SCAN relaxation (9 atoms, 539 k-points, 8 steps): 11 s on 4 vCPUs (AMD EPYC).", "r²SCAN relaxation (9 atoms, 1,134 k-points, 4 steps): 7 s on 16 vCPUs (AMD EPYC).", "r²SCAN single point with band energies (9 atoms, 539 k-points, bands at 204 k-points): 9 s on 4 vCPUs (AMD EPYC).", "Together these used 6.5 vCPU-minutes."]}}